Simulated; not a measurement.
{"formula": "Ca2MgIr4Ga3", "space_group": "P-4m2", "property": "plasma frequency and Fermi velocity", "method": {"name": "r²SCAN", "program": "The DFT code and BoltzTraP2 26.3.1", "known_error": "In our tests on 28 metals, its plasma frequencies missed the measured ones by 13% in the median and were mostly too high, most of all in the magnets Fe and FeSn, at 1.7 and 2.6 times the measured."}, "notes": ["BoltzTraP2 interpolated the bands from 276 irreducible k-points. The sums over the Fermi surface are at 300 K, without spin–orbit coupling. The plasma frequency is Drude's, unscreened. All electrons are taken to have one mean free path λ, which isn't calculated. Correlations that make electrons heavier are left out."], "values": {"plasma_frequency_eV": 3.35, "rms_fermi_velocity_1e5_m_per_s": 5.12, "resistivity_times_mean_free_path_1e-16_ohm_m2": 24.5, "lowest_plasma_frequency_eV": 2.5, "highest_plasma_frequency_eV": 3.7, "resistivity_times_mean_free_path_along_best_axis_1e-16_ohm_m2": 20.1, "resistivity_times_mean_free_path_along_worst_axis_1e-16_ohm_m2": 42.9}, "structure": {"cell": {"a": 4.188, "c": 10.469}, "sites": [["Ca", "2g", 0, 0.5, 0.2608], ["Mg", "1a", 0, 0, 0], ["Ir", "1c", 0.5, 0.5, 0.5], ["Ir", "1d", 0, 0, 0.5], ["Ir", "2g", 0, 0.5, 0.861], ["Ga", "1b", 0.5, 0.5, 0], ["Ga", "2g", 0, 0.5, 0.6267]], "relaxed_in": "r²SCAN", "starting_structure": "a calculated one from the Alexandria database"}, "ground_state": {"method": "r²SCAN", "program": "dft", "energy_above_hull_meV_per_atom": 30, "magnetic_order": "none"}, "notes_on_the_results": {"notes": ["The plasma frequency is 3.70 eV in the ab plane and 2.50 along c, with a root mean square of 3.35. On their own k-mesh, these sums have 0.30 states per eV and atom at the Fermi level.", "The resistivity times λ is 20.1 × 10⁻¹⁶ Ω m² in the ab plane and 42.9 along c, with a harmonic mean of 24.5."]}, "run_times": {"this_property": ["r²SCAN single point with band energies (10 atoms, 256 k-points, bands at 50 k-points): 65 s on 4 vCPUs (Intel Xeon).", "r²SCAN single point with band energies, 4 runs (10 atoms, 256 k-points): from 20 s (bands at 276 k-points) to 50 s (bands at 320 k-points) on 16 vCPUs (Intel Xeon), summing to 2.1 min.", "BoltzTraP2, band interpolation and Boltzmann transport, 3 runs (10 atoms, 8 bands): from 3 s (50 irreducible k-points) to 5 s (276 irreducible k-points) on 4 vCPUs (AMD EPYC), summing to 11 s.", "Together these used 39 vCPU-minutes."]}}